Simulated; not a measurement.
{"formula": "TlBa2LaF8", "space_group": "I-4m2", "property": "relaxed structure and formation energy", "method": {"name": "r²SCAN", "program": "our DFT code", "known_error": "On oxides and halides in our tests, it missed measured formation enthalpies by 0.07 eV per atom and volumes by 1% on average. Its competing phases and elements may have used any of our builds. Put on one zero, their energies agreed within 0.13 meV per atom in nine of ten, but about one magnetic run in fifty ended in another state."}, "notes": ["A learned potential took the relaxation's first steps, and DFT finished it. No distortion of lower symmetry was looked for, except any that an order of spins or orbitals brings, so the crystal may be unstable against one.", "The values with spin–orbit coupling rest on a further run, with no atom moved. All the others leave it out. In our tests on six compounds, our DFT code and VASP differed by 0.01 eV per atom on average in the coupling's effect on the formation energy.", "The hull is built from a list of measured and predicted phases of these elements, in the same method. Most of those were relaxed by a learned potential and then loosely by DFT, which in a few left the potential's cell as it was.", "Without spin–orbit coupling, which lowers free atoms of Tl, Pb, Bi and Po, the cohesive energy is too high.", "A label such as Ba1 counts that element's sites, in the structure's order.", "Our list of phases has no other structure of this formula, so none was compared.", "Without spin–orbit coupling, the gap in r²SCAN of a halide of Tl or Pb is typically about 10% too narrow.", "With spin–orbit coupling a gap in r²SCAN is usually too narrow, so it needn't be nearer the real one than the gap without."], "structure": {"cell": {"a": 6.082, "c": 12.374}, "sites": [["Tl", "2a", 0, 0, 0], ["Ba", "2b", 0, 0, 0.5], ["Ba", "2c", 0, 0.5, 0.25], ["La", "2d", 0, 0.5, 0.75], ["F", "16j", 0.2255, 0.2563, 0.637]], "relaxed_in": "r²SCAN", "before_relaxation": {"source": "a calculated one from the Alexandria database", "space_group": "I-4m2", "cell": {"a": 6.15, "c": 12.505}, "sites": [["Tl", "2a", 0, 0, 0], ["Ba", "2b", 0, 0, 0.5], ["Ba", "2c", 0, 0.5, 0.25], ["La", "2d", 0, 0.5, 0.75], ["F", "16j", 0.2243, 0.2575, 0.6375]]}}, "values": {"formation_energy_eV_per_atom": -3.886, "energy_above_hull_meV_per_atom": 32, "cohesive_energy_eV_per_atom": 5.31, "band_gap_eV": 5.27, "gap_is_direct": false, "least_direct_gap_eV": 5.45, "density_g_per_cm3": 5.59, "volume_Å3_per_atom": 19.07, "magnetic_order": "none", "formation_energy_with_spin_orbit_eV_per_atom": -3.87, "band_gap_with_spin_orbit_eV": 5.1, "least_direct_gap_with_spin_orbit_eV": 5.2, "dimensions_of_bonding": 3, "is_polar": false, "nearest_neighbours_Å": {"La–F": 2.46, "Ba–F": 2.68, "Tl–F": 2.8}, "neighbours": {"Tl": "8 F at 2.80 Å [TlF₈ cube]", "Ba1": "8 F at 2.68 Å [BaF₈ cube]", "Ba2": "8 F at 2.68 Å [BaF₈ cube]", "La": "8 F at 2.46 Å [LaF₈ cube]", "F": "1 La at 2.46 Å, 2 Ba at 2.68 Å and 1 Tl at 2.80 Å"}, "lowest_mixture_of_other_formulas": [{"formula": "Ba4La3F17", "space_group": "P1", "share_of_atoms": 0.667, "formation_energy_eV_per_atom": -4.361, "structure_is_by_analogy": true}, {"formula": "BaF2", "space_group": "Fm-3m", "share_of_atoms": 0.167, "formation_energy_eV_per_atom": -4.183, "structure_is_from": "the Materials Project"}, {"formula": "TlF", "space_group": "Pbcm", "share_of_atoms": 0.167, "formation_energy_eV_per_atom": -1.882, "structure_is_from": "the Materials Project"}], "energy_above_that_mixture_meV_per_atom": 32}, "notes_on_the_results": {"notes": ["Through its 8 F, Tl shares edges with 8 Ba and 4 La. Through its 8 F, each Ba shares edges with 4 Tl, 4 Ba and 4 La. Through its 8 F, La shares edges with 4 Tl and 8 Ba.", "The formation energy is relative to hcp Tl, bcc Ba, double hcp La and F₂ molecules.", "No moments survive from a start with parallel spins.", "The band gap is indirect, from the zone-boundary point k = (0.5, 0.5, 0.5) to the zone-boundary point k = (0.5, 0, 0.5). The least direct gap lies at the zone-boundary point k = (0.5, 0, 0.5). Here k is in the reciprocal axes of the conventional cell."]}, "run_times": {"relaxation_and_ground_state": ["The learned potential PET-MAD, first guess at the structure, which DFT may not use (12 atoms): 9 s on 4 vCPUs (AMD EPYC).", "Our DFT code, r²SCAN single point, 2 runs (12 atoms): 8 s (32 k-points) and 15 s (36 k-points, spin-polarised) on 4 vCPUs (Intel Xeon).", "Our DFT code, r²SCAN relaxation (12 atoms, 36 k-points, 5 steps): 17 s on 4 vCPUs (Intel Xeon).", "Our DFT code, r²SCAN relaxation (12 atoms, 200 k-points, 2 steps): 12 s on 16 vCPUs (Intel Xeon).", "Our DFT code, r²SCAN single point with band energies, 3 runs (12 atoms, 36 k-points): from 13 s (bands at 10 k-points) to 35 s (bands at 41 k-points) on 4 vCPUs (Intel Xeon), summing to 77 s.", "Our DFT code, r²SCAN+SOC single point with band energies, 2 runs (12 atoms, 32 k-points): 13 s (bands at 11 k-points) and 14 s (with a search for the band edges over many further k-points) on 16 vCPUs (Intel Xeon).", "Together these used 19 vCPU-minutes."]}}